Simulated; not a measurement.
{"formula": "RbLiNp2Se4", "space_group": "Cmcm", "property": "band gap", "method": {"name": "HSE06, without phonons or spin–orbit coupling", "program": "dft", "known_error": "We have no test on such magnets, and in our tests on four magnetic dioxides of actinides HSE06 missed the measured gap by 0.3 eV on average."}, "notes": ["HSE06 with spin–orbit coupling isn't set up here for magnets.", "Spin–orbit coupling, which is left out, splits a partly filled f shell, and may change this gap markedly.", "Coordinates of k are in the reciprocal axes of the conventional cell.", "The remaining notes are on the crystal's structure and ground state.", "A partly filled 5f shell has several states in r²SCAN, and a calculation can end in one that is up to 0.1 eV per atom above the lowest, with another gap and another ranking of the magnetic orders.", "The ground state's moments on neptunium are the spins alone, without the orbital moments that spin–orbit coupling brings. The real moments on neptunium, and their order, may be quite different, or they may vanish.", "r²SCAN puts the filled 5f levels of neptunium too high and the empty ones too low, so the real gap may be much wider than r²SCAN's.", "r²SCAN+rVV10 can choose the wrong magnetic order, or give one to a crystal that really has none."], "caution": "Some of these results are doubtful; see the notes after them.", "values": {"band_gap_eV": 0.94, "gap_type": "indirect", "valence_top_at": "zone-boundary point k = (0, 0, 0.5)", "conduction_bottom_at": "zone-boundary point k = (0, 1, 0)", "least_direct_gap_eV": 1.03, "least_direct_gap_at": "zone-boundary point k = (0, 1, 0)", "band_gap_with_spin_orbit_eV": null}, "structure": {"cell": {"a": 4.284, "b": 14.325, "c": 14.781}, "sites": [["Rb", "4c", 0, 0.1079, 0.25], ["Li", "4c", 0, 0.8338, 0.25], ["Np", "8f", 0, 0.3668, 0.0602], ["Se", "4a", 0, 0, 0], ["Se", "4c", 0, 0.4247, 0.25], ["Se", "8f", 0, 0.263, 0.6099]], "relaxed_in": "r²SCAN+rVV10", "starting_structure": "a calculated one from the Alexandria database"}, "ground_state": {"method": "r²SCAN+rVV10", "program": "dft", "energy_above_hull_meV_per_atom": null, "band_gap_eV": 0.16, "band_gap_with_spin_orbit_eV": 0.0, "magnetic_order": "antiferromagnetic", "kind_of_order_is_decided_in_this_method": false}, "notes_on_the_results": {"notes": ["HSE06's state is the lower of two that were found with the d or f orbitals filled differently, by 26 meV per atom.", "The remaining notes are on the crystal's structure and ground state.", "A run with spin–orbit coupling can settle in several states, so it was started both afresh and from the saved density of a run without the coupling. The start from the density gives the values with the coupling, since it ended 168 meV per Np atom below the fresh start, which had no gap, or one under 0.05 eV. These starts can't rule out a still lower state. Each run that read the density was on the DFT code, and its time includes a repeat of the run that saved it.", "The magnetic order is undecided, since the states that were compared may fill their orbitals differently."]}, "run_times": {"this_property": ["HSE06 single point with band energies, 2 runs (16 atoms, 20 k-points, bands at 4 k-points, spin-polarised): 19 to 32 min each on 16 vCPUs (Intel Xeon).", "PBEsol+U single point, with its SCF unconverged (16 atoms, 12 k-points, spin-polarised): 2.7 min on 4 vCPUs (Intel Xeon).", "PBEsol+U single point, 2 runs (16 atoms, 12 k-points, spin-polarised): 41 s to 7.5 min each on 4 vCPUs (Intel Xeon).", "PBEsol+U search for the lowest filling of the orbitals (16 atoms, 12 k-points, spin-polarised, light settings): 13 min on 4 vCPUs (Intel Xeon).", "Together these used 15 vCPU-hours."]}}